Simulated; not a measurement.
{"formula": "SrAg2RhF8", "space_group": "P2/m", "property": "magnetic ground state among collinear orders", "method": {"name": "r²SCAN", "program": "dft", "known_error": "On oxides and halides that come out as metals without a U in our tests, it told rightly whether a magnet has a net moment or is an antiferromagnet in 25 of 44, and gave moments to 32 of 38 that have no magnetic order. Its competing phases and elements may have used one too. Put on one zero, their energies agreed within 0.13 meV per atom in nine of ten, but about one magnetic run in fifty ended in another state."}, "notes": ["The moments are spins alone, and a site's is that within a sphere whose radius is about 0.4 of its atom's shortest bond.", "A label such as F1 counts that element's sites, in the structure's order.", "Without a U, r²SCAN can turn an insulating oxide or halide with moments into a metal.", "r²SCAN can give a metal moments that are too large, or that the real one lacks, and can choose the wrong order."], "caution": "Some of these results are doubtful; see the notes after them.", "structure": {"cell": {"a": 4.327, "b": 7.298, "c": 5.44, "beta": 96.98}, "sites": [["Ag", "2i", 0, 0.2566, 0], ["Sr", "1g", 0.5, 0, 0.5], ["Rh", "1h", 0.5, 0.5, 0.5], ["F", "2m", -0.0051, 0, 0.2472], ["F", "2n", 0.1096, 0.5, 0.281], ["F", "4o", 0.4109, 0.2957, 0.7183]], "relaxed_in": "r²SCAN", "starting_structure": "a calculated one from the Alexandria database"}, "values": {"magnetic_order": "ferromagnetic", "kind_of_order_is_decided_in_this_method": true, "net_moment_μB_per_formula_unit": 1.0, "magnetisation_T": 0.068, "site_moments_μB": {"Ag": 0.2, "Rh": 0.25, "F1": 0.06, "F2": 0.07}, "spin_polarisation_at_fermi_level_percent": -99, "whole_band_gap_of_the_insulating_spin_eV": 2.47, "list_of_orders": [{"order": "parallel spins", "energy_meV_per_magnetic_atom": 0}, {"order": "spins opposed in none of the Ag–Ag pairs at 3.55 Å, half of the Ag–Rh pairs at 3.72 Å, none of the Ag–Ag pairs at 3.74 Å, half of the Ag–Rh pairs at 4.08 Å and none of the Ag–Ag pairs at 4.33 Å", "energy_meV_per_magnetic_atom": 5.3}, {"order": "spins opposed in none of the Ag–Ag pairs at 3.55 Å, none of the Ag–Rh pairs at 3.72 Å, none of the Ag–Ag pairs at 3.74 Å, all of the Ag–Rh pairs at 4.08 Å and all of the Ag–Ag pairs at 4.33 Å", "energy_meV_per_magnetic_atom": 5.9}, {"order": "spins opposed in all of the Ag–Ag pairs at 3.55 Å, half of the Ag–Rh pairs at 3.72 Å, none of the Ag–Ag pairs at 3.74 Å, half of the Ag–Rh pairs at 4.08 Å and none of the Ag–Ag pairs at 4.33 Å (0.1 μB on Rh)", "energy_meV_per_magnetic_atom": 6.9}]}, "ground_state": {"method": "r²SCAN", "program": "dft", "energy_above_hull_meV_per_atom": 34}, "notes_on_the_results": {"notes": ["By their coarse meshes of k-points, the list's energies can be several meV off.", "The polarisation is averaged over about 0.1 eV, and is negative since it favours the minority spin.", "This is the lowest state found from 18 collinear starts. The list's distances and energies, per Ag or Rh atom, are from rougher runs with fewer k-points, on the structure relaxed from parallel spins. With the full k-points, and relaxed only where that promised a gain, the best other state lies 5.2 meV per Ag or Rh atom higher. The list leaves out further states, from +6.8 up.", "The ground state's Fermi level lies about 0.3 eV below a gap of about 2.0 eV, with 1 hole between them for every 12 atoms. It is a half-metal, with its gap in the majority spin."]}}